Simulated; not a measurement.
{"step": "N(CH3)2* → CH3NCH2* + H*", "face": "Ni₂Al₃(10-11)", "about": "Part of a network of reactions for the thermal atomic layer deposition of Ni2Al3 on itself. The slab was cut from the crystal at rev-vdW-DF2's lattice (a = 4.023, c = 4.895 Å), and is 8.5 Å thick, with its lowest 56% of atoms held and Al outermost. In rev-vdW-DF2 it had the lowest surface energy of 27 endings of 9 low-index faces that aren't polar, each in its smallest cell, at chemical potentials midway between those of the film's equilibria with its two neighbouring solids. In rev-vdW-DF2's tests of this slab with Cl, CO and an adatom, a finer k-mesh than the energies' moved an energy of adsorption by up to 0.01 eV (0.9%), a wider cell (where the site was the same) by 0.01 eV (0.9%), and more held layers by 0.04 eV (2.9%), where the percentages are of those energies' mean size.", "method": "Plane-wave PAW DFT in our DFT code. rev-vdW-DF2 made the structures and vibrations, from starts that learned potentials proposed, and r²SCAN+rVV10, optB88-vdW and RPBE are single points on those structures. optB88-vdW is close kin to rev-vdW-DF2, so their agreement shows little, and RPBE has no dispersion, so it binds large fragments too weakly. A star marks what is adsorbed. Each fragment is alone in its cell on a clean face, where a film that grows is crowded and rough. Energies are electronic, with no zero-point energy unless they say so. The slab is Al60Ni30, with its lowest 50 atoms held, in a cell of 1.21 nm² by 25 Å, with a dipole correction. Its k-mesh is 2×2 shifted for structures and 3×3 for energies, which are extrapolated from a Gaussian smearing of 0.2 eV. Each energy had a search for lower electronic states. rev-vdW-DF2's also tested for a magnet, and the other methods have spin only where it found one. Wavenumbers are with the slab held still, so by the reduced mass the stretch of a bond to one of its atoms is too low, by up to about half where that atom is much the lighter. Reactants and products are each at their lowest found, and apart, from runs that aren't among those timed here. Atoms count as bonded within 1.22 times the sum of their covalent radii plus 0.1 Å, and hollows of different stacking aren't told apart.", "search": "The learned potential PET-MAD began 18 scans and 40 guesses with the bonds half made, and refined the lowest, which it also tried at 24 other places. Another learned potential climbed from 32 copies of the lowest tops. DFT tried 2 of the lowest paths, and a lower one may exist. Moves between sites and conformers are taken to be faster than the step. One calculator jumped between all these structures, which is the likely cause of any warning on its trajectory's energy.", "known_errors": ["Against 15 barriers of small molecules on Ru, Rh, Ir and NiAl, derived from measurements (three are those of functionals that match molecular beams, one of them RPBE), the mean absolute error was 0.41 eV (46% of the mean size) in rev-vdW-DF2, 0.50 (55%) in r²SCAN+rVV10, 0.35 (39%) in optB88-vdW and 0.16 (18%) in RPBE. On average rev-vdW-DF2 put the 7 from the gas 0.56 eV (77%) too low, the 5 splittings on the surface 0.29 eV (31%) too low and the 3 recombinations 0.28 eV (22%) too high. In rev-vdW-DF2, 29 differences between them of over 0.2 eV (0.87 on average) were 58% off, and 86% had the right sign. So rev-vdW-DF2 missed our pass mark (0.2 eV and 25%, with differences under 50% off and 85% right in sign). RPBE met it. Trends between faces are barely tested. No measured case had a halogen, a precursor or a large ligand, or was on Mo or a silicide.", "A random 162 steps were searched again on PET-MAD alone, about three times as hard and from another seed. In rev-vdW-DF2 its top was over 0.1 eV lower (about 14% of a typical barrier) in 24, and that much higher in 11. Only 10 of the lower ones were converged saddles that lead to the products, and those were at most 0.5 eV lower.", "As a test of the program alone, VASP made r²SCAN+rVV10 single points on the same structures for 1099 steps of smaller fragments without spin. Its barriers differed from our DFT code's by a mean 0.004 eV (0.6% of their mean size), and by at most 0.03."], "outcome": "The top is a saddle that was converged on DFT's forces, with a negative curvature along its mode. DFT relaxations from its two sides gave the structures before and after it. Those could stop at 0.05 eV/Å, so either may be a shelf and no true minimum.", "top_above_the_reactants_eV": {"rev-vdW-DF2": 1.07, "r²SCAN+rVV10": 1.13, "optB88-vdW": 1.03, "RPBE": 1.1, "range": "0.10 eV, 9% of their mean size (0.10 eV without RPBE)"}, "reaction_energy_eV": {"rev-vdW-DF2": -0.18, "r²SCAN+rVV10": -0.17, "optB88-vdW": -0.26, "RPBE": -0.09, "range": "0.17 eV, 97% of their mean size (0.09 eV without RPBE)", "signs": "agree"}, "rates": {"about": "By transition-state theory, at kT/h over the highest in free energy of the top and the two sides, with no tunnelling, diffusion or count of equivalent paths. Where two fragments meet, a constant is per site, and is to be multiplied by both coverages. The adsorbate's atoms vibrate harmonically on a rigid slab, with imaginary modes and those under 50 cm⁻¹ raised to that, which understates the entropy of what is loosely bound.", "°C": [200, 300, 400], "forward": {"rev-vdW-DF2_zero_point_change_to_the_top_eV": -0.15, "rev-vdW-DF2_prefactor_over_the_top_at_300_°C_per_s": "1.6e+13", "log10_rate_constant_per_s": {"rev-vdW-DF2": [3.3, 5.1, 6.4], "r²SCAN+rVV10": [2.7, 4.6, 6.0], "optB88-vdW": [3.8, 5.5, 6.7], "RPBE": [3.1, 4.9, 6.2], "range": [1.1, 0.9, 0.7], "range_without_RPBE": [1.1, 0.9, 0.7]}}, "backward": {"rev-vdW-DF2_zero_point_change_to_the_top_eV": 0.01, "rev-vdW-DF2_prefactor_over_the_top_at_300_°C_per_s": "2.7e+13", "log10_rate_constant_per_s": {"rev-vdW-DF2": [0.0, 2.4, 4.1], "r²SCAN+rVV10": [-0.6, 1.9, 3.7], "optB88-vdW": [-0.4, 2.0, 3.8], "RPBE": [0.6, 2.9, 4.5], "range": [1.2, 1.0, 0.8], "range_without_RPBE": [0.6, 0.5, 0.4]}}}, "in_rev-vdW-DF2": {"apart": {"N(CH3)2*": "N to 2 Al", "CH3NCH2*": "C to 1 Al; N to 2 Al", "H*": "H to 1 Al"}, "along_the_path": {"before": {"eV_against_the_top_on_the_structures_mesh": -0.61, "parting_C6–H7_Å": 1.11, "bonded": "N to 1 Al"}, "top": {"eV_against_the_top_on_the_structures_mesh": 0.0, "parting_C6–H7_Å": 2.08, "bonded": "N to 1 Al; H to 1 Al"}, "after": {"eV_against_the_top_on_the_structures_mesh": -0.01, "parting_C6–H7_Å": 2.51, "bonded": "N to 1 Al; H to 1 Al"}}, "at_the_top": {"bonds_to_the_slab_Å": {"N5–Al(s)": [1.99], "H7–Al(s)": [1.66]}, "own_bonds_Å": {"C1–H2": 1.1, "C1–H3": 1.1, "C1–H4": 1.1, "C1–N5": 1.47, "N5–C6": 1.3, "C6–H8": 1.09, "C6–H9": 1.1}, "bader_charge_e": -0.93, "bader_charges_e": {"C1": 0.3, "H2": 0.02, "H3": 0.01, "H4": 0.02, "N5": -1.36, "C6": 0.61, "H7": -0.64, "H8": 0.06, "H9": 0.05}, "work_function_eV": {"clean": 3.87, "with_it": 3.33}, "largest_move_of_a_slab_atom_Å": 0.27, "wavenumbers_cm-1": "73i 88 100 107 208 234 298 458 512 592 731 934 962 1075 1087 1220 1364 1395 1427 1433 1478 1561 2909 2977 2998 3011 3105", "structure_Å": "C1 0.00 0.00 2.88; H2 0.59 0.93 2.78; H3 0.58 -0.83 2.46; H4 -0.19 -0.19 3.94; N5 -1.27 0.12 2.15; C6 -2.22 0.79 2.73; H7 -2.13 2.67 1.84; H8 -3.20 0.82 2.26; H9 -2.10 1.17 3.75; Al(s) -1.41 -0.21 0.19; Al(s) -2.04 2.82 0.18"}}, "run_times": ["a search for a fragment's poses with the learned potential PET-MAD (99 atoms): 584 s on 16 vCPUs (AMD EPYC).", "a search for a step's saddles with the learned potential PET-MAD (99 atoms): 1,110 s on 16 vCPUs (AMD EPYC).", "rev-vdW-DF2 search for a saddle and its ends in our DFT code, with the learned potential PET-MAD choosing the steps (99 atoms): 904 s on 16 vCPUs (Intel Xeon).", "rev-vdW-DF2 relaxation of a slab in our DFT code (90 atoms): 31 s on 16 vCPUs (AMD EPYC).", "rev-vdW-DF2 single point on a slab in our DFT code, with a search for lower electronic states, 3 runs (90 to 99 atoms): 43 to 650 s each on 16 vCPUs (AMD EPYC, Intel Xeon).", "r²SCAN+rVV10 single point on a slab in our DFT code, with a search for lower electronic states, 2 runs (90 to 99 atoms): 135 to 231 s each on 16 vCPUs (AMD EPYC).", "optB88-vdW single point on a slab in our DFT code, with a search for lower electronic states, 2 runs (90 to 99 atoms): 32 to 56 s each on 16 vCPUs (AMD EPYC).", "RPBE single point on a slab in our DFT code, with a search for lower electronic states, 2 runs (90 to 99 atoms): 42 s each on 16 vCPUs (AMD EPYC).", "searches for saddles and their ends with a learned potential, and not DFT (99 atoms): 16 s on one shared H100.", "rev-vdW-DF2 force constants of an adsorbate by finite differences in our DFT code, 2 runs (99 atoms): 305 to 466 s each on 16 vCPUs (AMD EPYC)."]}